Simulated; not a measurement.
{"formula": "CaAg(SO4)2", "space_group": "P-1", "property": "magnetic ordering temperature, exchange couplings and magnons", "method": {"name": "r²SCAN fit to collinear orders' energies, with a classical Monte Carlo", "program": "The DFT code and UppASD 6.0.2", "known_error": "Our tests had too few crystals with such spins to give its error."}, "notes": ["These values belong to the calculated collinear order, which may well not be the real one, and another order would have others.", "The couplings are from the energies of collinear orders, with the relaxed crystal held. 21 runs were made, in cells of up to 48 atoms. The k-meshes have 30 to 72 points.", "The Curie–Weiss temperature is much rougher than an ordering temperature, and can have the wrong sign where couplings compete.", "A coupling's neighbours are the number of such pairs that an atom of its first site has, on average.", "With the same couplings, quantum spins S would have mean-field and Curie–Weiss temperatures (S + 1)/S times as large as these classical ones.", "The remaining notes are on the crystal's structure and ground state.", "r²SCAN can choose the wrong magnetic order, or give one to a crystal that really has none."], "caution": "Some of these results are doubtful; see the notes after them.", "structure": {"cell": {"a": 5.144, "b": 5.374, "c": 6.623, "alpha": 77.95, "beta": 69.29, "gamma": 68.61}, "sites": [["Ag", "1a", 0, 0, 0], ["Ca", "1g", 0, 0.5, 0.5], ["S", "2i", 0.4022, 0.871, 0.3057], ["O", "2i", 0.2674, 0.2357, 0.7689], ["O", "2i", 0.2905, 0.7503, 0.1799], ["O", "2i", 0.2971, 0.7714, 0.5326], ["O", "2i", 0.3071, 0.162, 0.2645]], "relaxed_in": "r²SCAN", "starting_structure": "a calculated one from the Alexandria database"}, "values": {"neel_temperature_K": 14, "mean_field_temperature_K": 97, "curie_weiss_temperature_K": -97, "model_keeps_the_order": true, "magnon_bandwidth_meV": 50, "fastest_magnon_speed_km_per_s": 39, "mean_spins_with_what_they_induce_μB": {"Ag": 1.0}, "chief_couplings": [{"pair": "Ag–Ag", "distance_Å": 5.14, "neighbours": 2, "spins": "opposed", "J_meV": -12.3}, {"pair": "Ag–Ag", "distance_Å": 7.61, "neighbours": 2, "spins": "opposed", "J_meV": -0.26}]}, "ground_state": {"method": "r²SCAN", "program": "dft", "energy_above_hull_meV_per_atom": 36, "magnetic_order": "antiferromagnetic", "kind_of_order_is_decided_in_this_method": false}, "notes_on_the_results": {"notes": ["They are fitted to E = −Σ J e·e over pairs of unit vectors, so a positive J favours parallel spins. There are 7 couplings, out to 8.4 Å, which take in those of longer bonds. Of the couplings, 5 are too small to tell from none, and taken as none. The fit misses the energies by 0.24 meV per spin, where those energies span 25 meV per spin. Divalent silver is like divalent copper, for which KCuF₃ came out over four times too warm, and it has hardly been tested here.", "All of one atom's couplings add up to: Ag +25.1 meV. In such a sum each counts as positive where it favours this order. In the model, parallel spins lie 25 meV per spin above this order, with the structure held.", "In the model this order is stable against every small turn, so no spiral, canting or other order lies lower.", "In one direction its order has next to no stiffness, since its layers or chains are hardly coupled or since couplings cancel, and a lone layer or chain of such spins never quite orders. So the Monte Carlo's figure is only an estimate: the temperature at which the order spreads across the finite sample that was simulated, or across one of its layers. Whether and where the real crystal orders would depend on its anisotropy and on quantum fluctuations, which are left out.", "The magnons are from linear spin-wave theory without anisotropy. The long waves' speed in the slowest direction couldn't be settled.", "The remaining notes are on the crystal's structure and ground state.", "The crystal's relaxation began in space group P-3m1 with 12 atoms in the primitive cell, and didn't keep that symmetry.", "The magnetic order is undecided, since the states that were compared may fill their orbitals differently.", "Against the structure on which the magnetic orders were first compared, the lowest one's relaxation strains the crystal by up to 6.4% and shifts atoms by up to 0.27 Å.", "Without a U, the gap in r²SCAN of a compound with moments on an open d shell can be several times too narrow."]}, "run_times": {"this_property": ["r²SCAN single point, 21 runs (spin-polarised): from 11 s to 38 s (both of those: 48 atoms, 36 k-points) on 16 vCPUs (AMD EPYC), summing to 8.9 min.", "UppASD, classical Heisenberg Monte Carlo temperature scan with the model's ground state and spin waves (2 spins and 4 couplings per cell, supercells of some thousands of spins): 39 s on 16 vCPUs (AMD EPYC).", "Together these used 2.6 vCPU-hours."]}}